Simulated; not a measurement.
{"formula": "Rb2CaI2Br2", "space_group": "I4/mmm", "property": "effective masses", "method": {"name": "r²SCAN+rVV10 without spin–orbit coupling or phonons, as the bare bands' conductivity masses, averaged over each edge's carriers at 300 K", "program": "The DFT code and BoltzTraP2 26.3.1", "known_error": "In our tests against HSE06 with spin–orbit coupling, r²SCAN's mean masses were 8% off for the electrons of 12 semiconductors and 13% off for the holes of nine, which were mostly too light."}, "notes": ["A carrier's mass is the harmonic mean over directions.", "The distance to the next band is the least at one k-point, among the states within 0.1 eV of the edge.", "Spin–orbit coupling on its heavy atoms can change the masses markedly.", "Coordinates of k are in the reciprocal axes of the conventional cell.", "The remaining notes are on the crystal's structure and ground state.", "The gap of a halide in r²SCAN+rVV10 is typically 25 to 35% too narrow, by our tests.", "With spin–orbit coupling a gap in r²SCAN+rVV10 is usually too narrow, so it needn't be nearer the real one than the gap without."], "caution": "Some of these results are doubtful; see the notes after them.", "structure": {"cell": {"a": 5.582, "c": 18.363}, "sites": [["Rb", "4e", 0, 0, 0.3655], ["Ca", "2a", 0, 0, 0], ["I", "4e", 0, 0, 0.1689], ["Br", "4c", 0, 0.5, 0]], "relaxed_in": "r²SCAN+rVV10", "starting_structure": "a calculated one from the Alexandria database"}, "values": {"electron_mass_mₑ": 0.38, "electron_masses_by_direction_mₑ": {"in the ab plane": 0.36, "along c": 0.42}, "electron_density_of_states_mass_mₑ": 0.37, "effective_density_of_conduction_states_at_300_K_per_cm3": 5.6e+18, "conduction_bottom_at": "Γ", "distance_to_the_next_conduction_band_eV": 0.04, "hole_mass_mₑ": 2.5, "hole_masses_by_direction_mₑ": {"in the ab plane": 3.4, "along c": 1.6}, "hole_density_of_states_mass_mₑ": 5.7, "effective_density_of_valence_states_at_300_K_per_cm3": 3.4e+20, "valence_top_at": "zone-boundary point k = (0.5, 0.5, 0)", "distance_to_the_next_valence_band_eV": 0.0}, "ground_state": {"method": "r²SCAN+rVV10", "program": "dft", "energy_above_hull_meV_per_atom": 7, "magnetic_order": "none"}, "notes_on_the_results": {"notes": ["With spin–orbit coupling the valence top is at Γ, so the holes' masses may differ from these."]}, "run_times": {"this_property": ["r²SCAN+rVV10 single point with band energies, 2 runs (7 atoms, 32 k-points): 8 s (bands at 30 k-points) and 12 s (bands at 65 k-points) on 4 vCPUs (Intel Xeon).", "r²SCAN+rVV10 single point with band energies, 4 runs (7 atoms, 32 k-points): from 11 s (bands at 320 k-points) to 23 s (bands at 186 k-points) on 16 vCPUs, summing to 60 s.", "BoltzTraP2, band interpolation and Boltzmann transport (7 atoms, 9 bands, 494 irreducible k-points): 14 s on 4 vCPUs (Intel Xeon).", "Together these used 18 vCPU-minutes."]}}